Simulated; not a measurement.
{"formula": "BaLa2Ti3O10", "space_group": "Cmcm", "property": "spin–orbit splittings at the band edges", "method": {"name": "r²SCAN with spin–orbit coupling", "program": "dft", "known_error": "In our tests on 11 semiconductors with no atom heavier than tellurium, r²SCAN's split-off energies were typically 5% under the measured ones (in Carrier and Wei, arXiv:cond-mat/0403409), while its gaps are usually too narrow, and its spin splittings have had only one test against measurement (Sakano et al., arXiv:1205.3005)."}, "notes": ["The bands, and so the gap, were made self-consistent with spin–orbit coupling, with no atom moved.", "The crystal has an inversion, which with time reversal keeps every level twofold, so no band's spins are split.", "Coordinates of k are in the reciprocal axes of the conventional cell.", "The remaining notes are on the crystal's structure and ground state.", "The gap in r²SCAN is typically 20 to 30% too narrow, by our tests."], "structure": {"cell": {"a": 3.914, "b": 28.37, "c": 7.679}, "sites": [["Ba", "4c", 0, 0.2589, 0.25], ["La", "4c", 0, 0.4266, 0.25], ["La", "4c", 0, 0.579, 0.25], ["Ti", "4a", 0, 0, 0], ["Ti", "8f", 0, 0.1473, 0.5039], ["O", "4b", 0, 0.5, 0], ["O", "4c", 0, 0.1456, 0.25], ["O", "4c", 0, 0.875, 0.25], ["O", "4c", 0, 0.9865, 0.25], ["O", "8f", 0, 0.0669, 0.0424], ["O", "8f", 0, 0.2081, 0.5433], ["O", "8f", 0, 0.367, 0.0064]], "relaxed_in": "r²SCAN", "starting_structure": "a calculated one from the Materials Project"}, "values": {"r²SCAN_gap_without_the_coupling_eV": 2.53, "r²SCAN_gap_with_the_coupling_eV": 2.53, "valence_top_at": "zone-boundary point k = (0.5, 0.5, 0)", "conduction_bottom_at": "Γ", "valence_spin_splitting_meV": 0, "valence_spin_splitting_coefficient_α_eV_Å": 0, "conduction_spin_splitting_meV": 0, "conduction_spin_splitting_coefficient_α_eV_Å": 0}, "measured": ["Measured on BaLa2Ti3O10 (C222): band gap 3.33 eV (powder, diffuse reflectance)."], "ground_state": {"method": "r²SCAN", "program": "dft", "energy_above_hull_meV_per_atom": 0, "magnetic_order": "none"}, "notes_on_the_results": {"notes": ["Without the coupling, neither edge is a threefold level that lies clear of the other bands, so no split-off energy is given.", "The remaining notes are on the crystal's structure and ground state.", "The crystal's relaxation began in space group Cmc2_1 with 32 atoms in the primitive cell, and ended within 0.03 Å of the higher symmetry of space group Cmcm."]}, "run_times": {"this_property": ["r²SCAN+SOC single point with band energies (32 atoms, 36 k-points, with a search for the band edges over many further k-points): 54 s on 16 vCPUs (AMD EPYC)."]}}